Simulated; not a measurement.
{"formula": "SrNi2AsN", "space_group": "Cmcm", "property": "magnetic ground state among collinear orders", "method": {"name": "r²SCAN", "program": "dft", "known_error": "On metals of V to Ni other than oxides and halides in our tests, it told rightly whether a magnet has a net moment or is an antiferromagnet in 82 of 96, made strong magnets' net moments 14% too large on average, and gave moments to 13 of 22 that have no magnetic order. Its competing phases and elements may have used any of our builds. Put on one zero, their energies agreed within 0.13 meV per atom in nine of ten, but about one magnetic run in fifty ended in another state."}, "notes": ["The moments are spins alone, and a site's is that within a sphere whose radius is about 0.4 of its atom's shortest bond.", "Plain r²SCAN's moments in the antiferromagnetic metals that we tested were about right where the measured ones are large, but 1 to 2 μB too high where those are about 2 μB or less. Plain r²SCAN also gives moments, small or large, to many metals that have no magnetic order."], "caution": "Some of these results are doubtful; see the notes after them.", "structure": {"cell": {"a": 3.873, "b": 11.157, "c": 6.847}, "sites": [["Sr", "4c", 0, 0.4558, 0.25], ["Ni", "8f", 0, 0.1592, 0.0565], ["As", "4c", 0, 0.7304, 0.25], ["N", "4a", 0, 0, 0]], "relaxed_in": "r²SCAN", "starting_structure": "a calculated one from the Alexandria database"}, "values": {"magnetic_order": "antiferromagnetic", "kind_of_order_is_decided_in_this_method": true, "net_moment_μB_per_formula_unit": 0.0, "site_moments_μB": {"Ni": [0.58, -0.58], "N": [0.42, -0.42]}, "list_of_orders": [{"order": "the ground state's order (spins opposed in none of the Ni–Ni pairs at 2.63 Å and half at 2.94 Å)", "energy_meV_per_magnetic_atom": -13.7}, {"order": "spins opposed in none of the Ni–Ni pairs at 2.63 Å and all at 2.94 Å", "energy_meV_per_magnetic_atom": -1.5}, {"order": "parallel spins", "energy_meV_per_magnetic_atom": 0}, {"order": "spins opposed in all of the Ni–Ni pairs at 2.63 Å and all at 2.94 Å", "energy_meV_per_magnetic_atom": 1.0}]}, "ground_state": {"method": "r²SCAN", "program": "dft", "energy_above_hull_meV_per_atom": 71}, "notes_on_the_results": {"notes": ["By their coarse meshes of k-points, the list's energies can be several meV off.", "Spins are parallel out to 2.65 Å, and opposed in half of the Ni–Ni pairs at 2.91 Å and in none at 3.64 Å. The spins form (110) layers 1.2 to 2.5 Å apart, two up and two down. The pairs that N bridges at over 140° are Ni–N–Ni at 3.64 Å (180°), all parallel.", "This is the lowest state found from 14 collinear starts. The list's distances and energies, per Ni, are from rougher runs with fewer k-points, on the structure relaxed from parallel spins. With the two compared states relaxed and with the full k-points, this state lies 16.2 meV per Ni below parallel spins. The list leaves out further states, from +1.1 up.", "In its magnetic order, a distortion shifts atoms by up to 0.01 Å, which is averaged out in the structure that is given."]}}